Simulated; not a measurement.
{"formula": "NbMnCoPt", "space_group": "Pmmm", "property": "orbital make-up of the electronic states", "method": {"name": "r²SCAN, with Löwdin's projections of the states", "program": "our DFT code", "known_error": "In our tests on 61 crystals, our DFT code and VASP agreed within 0.05 eV on a centre and 1 point on a share nine times in ten, but another choice of orbitals often changes a share by 10 to 60% of itself, and typically moves a centre by 0.1 eV, or by 0.3 for an early metal's d and 0.7 for a metal's p."}, "notes": ["Our DFT code projects the states on free atoms' orbitals, made orthogonal by Löwdin's method, and our own script averages over energy, so counts and shares are approximate.", "A shell's centre is the mean energy of the middle 80% of its filled states, over all its element's atoms, and its marks are the means around their 10% and 90% points. Its count includes its share of the bonds, so a formally empty shell has one too.", "Energies are from the Fermi level, and states are counted down to −12 eV, or −17 for Nb 4d. A shell may have gaps between its marks, so its centre is a mean and needn't be a level. Weight in a distant band can pull a mark far out, and the centre too.", "Densities of states are of both spins, and are converged to about 5%, except beside narrow peaks and in dips. Those at the Fermi level are averaged over about 0.1 eV, so beside a steep edge they take in its tail.", "The rest of the states lies in shells that aren't named, such as most elements' outer s, or in no orbital, as between the atoms. Most metals' empty p shells aren't projected on, so their neighbours' counts and shares take in part of that weight.", "These states are calculated without spin–orbit coupling, which would split Pt 5d.", "The remaining notes are on the crystal's structure and ground state.", "r²SCAN puts the magnetic metals Cr, Fe and Co too low in energy beside many of their compounds, so one that has been made can seem unstable, most of all where that element is among its competing phases.", "r²SCAN can give a metal moments that are too large, or that the real one lacks, and can choose the wrong order."], "values": {"filled_shells": {"Nb 4d": {"electrons_per_atom": 4.3, "centre_eV": -3.14, "lower_mark_eV": -5.8, "upper_mark_eV": -0.8}, "Mn 3d": {"electrons_per_atom": 5.7, "centre_eV": -2.61, "lower_mark_eV": -4.9, "upper_mark_eV": -0.8}, "Co 3d": {"electrons_per_atom": 7.9, "centre_eV": -1.94, "lower_mark_eV": -4.0, "upper_mark_eV": -0.7}, "Pt 5d": {"electrons_per_atom": 8.9, "centre_eV": -4.34, "lower_mark_eV": -5.7, "upper_mark_eV": -1.8}}, "states_at_the_fermi_level_per_eV_per_atom": 0.6, "mean_states_per_eV_per_atom_in_ranges_from_the_fermi_level": {"−1.5 to 0 eV": 1.03, "−0.3 to 0 eV": 0.65, "0 to 0.3 eV": 0.5, "0 to 1.5 eV": 0.89}, "shares_at_the_fermi_level_percent": {"Co 3d": 30, "Mn 3d": 29, "Nb 4d": 21, "Pt 5d": 6, "the rest": 14}, "states_at_the_fermi_level_per_eV_per_atom_of_its_element": {"Nb 4d": 0.51, "Mn 3d": 0.68, "Co 3d": 0.72, "Pt 5d": 0.14}}, "structure": {"cell": {"a": 3.73, "b": 3.791, "c": 3.963}, "sites": [["Nb", "1a", 0, 0, 0], ["Mn", "1d", 0.5, 0, 0.5], ["Co", "1f", 0.5, 0.5, 0], ["Pt", "1g", 0, 0.5, 0.5]], "relaxed_in": "r²SCAN", "starting_structure": "a calculated one from the Alexandria database"}, "ground_state": {"method": "r²SCAN", "program": "our DFT code", "energy_above_hull_meV_per_atom": 155, "magnetic_order": "ferrimagnetic"}, "notes_on_the_results": {"notes": ["Within 1.5 eV of the Fermi level the density of states, per eV and atom and averaged over about 0.1 eV, is highest (1.47) at −1.10 eV. Within 1.5 eV of the Fermi level it is lowest (0.43) at +0.35 eV."]}, "run_times": {"this_property": ["Our DFT code, r²SCAN single point with density of states (4 atoms, 810 k-points, 5,202-point k-mesh for the density of states, spin-polarised): 27 s on 16 vCPUs (AMD EPYC)."]}}